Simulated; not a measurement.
{"formula": "Al2SbAs", "space_group": "P-4m2", "property": "shifts of the vibrations at Γ with pressure", "method": {"name": "harmonic modes at Γ, from force constants by displacements in r²SCAN+rVV10, in cells with 2% less and more volume, with the shape and atoms relaxed", "program": "The DFT code, with our own scripts for the modes and their slopes", "known_error": "In our tests on 14 insulators without moments, half of 62 measured slopes, all under 10 cm⁻¹ per GPa, were met within 0.4, and nine in ten within 1.1."}, "notes": ["A Grüneisen parameter is −d ln ν/d ln V, and a slope is that times the frequency over the bulk modulus, both at zero pressure and 0 K.", "In our tests, two codes' Grüneisen parameters differed by up to 0.15 for lines above 170 cm⁻¹, and mostly by up to 0.4 for those from 90 to 150, and none under 90 was compared. For a line near 90 cm⁻¹ that pressure softens fast, they were −5.9 and −4.4.", "Polar modes are taken at their transverse frequencies.", "The values leave out spin–orbit coupling.", "The remaining notes are on the crystal's structure and ground state.", "Without spin–orbit coupling, a narrow gap in r²SCAN+rVV10 of a compound of Sb, Te, Hg or Tl can be too wide as well as too narrow.", "With spin–orbit coupling a gap in r²SCAN+rVV10 is usually too narrow, so it needn't be nearer the real one than the gap without."], "values": {"highest_mode_slope_cm-1_per_GPa": 5.3, "highest_mode_gruneisen_parameter": 0.95, "least_gruneisen_parameter_of_modes_from_50_cm-1": -1.6, "modes": [{"frequency_cm-1": 84, "symmetry": "E", "allowed_in": "Raman and infrared", "gruneisen_parameter": -1.6, "slope_cm-1_per_GPa": -2.0, "kinetic_energy_and_motion": "As 42%, Sb 34%, Al 23%"}, {"frequency_cm-1": 185, "symmetry": "B2", "allowed_in": "Raman and infrared", "gruneisen_parameter": 1.11, "slope_cm-1_per_GPa": 3.1, "kinetic_energy_and_motion": "As 57%, Sb 43%"}, {"frequency_cm-1": 308, "symmetry": "E", "allowed_in": "Raman and infrared", "gruneisen_parameter": 1.71, "slope_cm-1_per_GPa": 8.0, "kinetic_energy_and_motion": "Al 77%, As 15%; stretches Al–As and Al–Sb"}, {"frequency_cm-1": 335, "symmetry": "E", "allowed_in": "Raman and infrared", "gruneisen_parameter": 1.12, "slope_cm-1_per_GPa": 5.7, "kinetic_energy_and_motion": "Al 78%; stretches Al–Sb and Al–As"}, {"frequency_cm-1": 337, "symmetry": "B2", "allowed_in": "Raman and infrared", "gruneisen_parameter": 1.13, "slope_cm-1_per_GPa": 5.8, "kinetic_energy_and_motion": "Al 78%; stretches Al–Sb and Al–As"}, {"frequency_cm-1": 367, "symmetry": "A1", "allowed_in": "Raman", "gruneisen_parameter": 0.95, "slope_cm-1_per_GPa": 5.3, "kinetic_energy_and_motion": "Al 100%; stretches Al–Sb and Al–As"}], "bulk_modulus_GPa": 66, "percent_change_of_axes_for_1_percent_of_volume": {"a": 0.34, "c": 0.32}}, "structure": {"cell": {"a": 4.177, "c": 5.92}, "sites": [["Al", "2g", 0, 0.5, 0.2692], ["Sb", "1a", 0, 0, 0], ["As", "1c", 0.5, 0.5, 0.5]], "relaxed_in": "r²SCAN+rVV10", "starting_structure": "an ordered model of a disordered alloy, made by putting other elements into a structure from the Materials Project or the Crystallography Open Database and relaxing it with the learned potential PET-OMat"}, "ground_state": {"method": "r²SCAN+rVV10", "program": "dft", "energy_above_hull_meV_per_atom": 37, "magnetic_order": "none"}, "notes_on_the_results": {"notes": ["A separate calculation of its harmonic spectrum, by frozen waves, found no imaginary mode at its own wavevectors."]}, "run_times": {"this_property": ["r²SCAN+rVV10 relaxation in a fixed cell, 5 runs (4 atoms, 392 k-points): from 6 s (1 step) to 13 s (3 steps) on 4 vCPUs (AMD EPYC), summing to 50 s.", "r²SCAN+rVV10 finite-difference Γ-point phonons with their ground state, 3 runs (4 atoms, 216 k-points): 11 to 18 s each on 16 vCPUs (AMD EPYC), summing to 45 s.", "Together these used 15 vCPU-minutes."]}}